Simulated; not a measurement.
{"formula": "Rb2BaPaSe4", "space_group": "P2/m", "property": "magnetic ground state among collinear orders", "method": {"name": "r²SCAN+rVV10", "program": "dft", "known_error": "On compounds of Ce, Yb and the actinides in our tests, it told rightly whether a magnet has a net moment or is an antiferromagnet in 29 of 41, and gave moments to 30 of 43 that have no magnetic order. Its competing phases and elements may have used any of our builds. Put on one zero, their energies agreed within 0.13 meV per atom in nine of ten, but about one magnetic run in fifty ended in another state."}, "notes": ["The moments are spins alone, and a site's is that within a sphere whose radius is about 0.4 of its atom's shortest bond.", "The values with spin–orbit coupling rest on a further run, with no atom moved and the spins started along c. All the others leave it out.", "Few compounds of Pa have been made, so a missing competing phase is likelier than usual.", "A partly filled 5f shell has several states in r²SCAN, and a calculation can end in one that is up to 0.1 eV per atom above the lowest, with another gap and another ranking of the magnetic orders.", "The moments on protactinium are the spins alone, without the orbital moment, which opposes the spin and is usually as large or larger. The real moments on protactinium, and their order, may be quite different, or they may vanish.", "r²SCAN puts the filled 5f levels of protactinium too high and the empty ones too low, so the real gap may be much wider than r²SCAN's.", "With spin–orbit coupling a gap in r²SCAN+rVV10 is usually too narrow, so it needn't be nearer the real one than the gap without."], "caution": "Some of these results are doubtful; see the notes after them.", "values": {"magnetic_order": "antiferromagnetic", "kind_of_order_is_decided_in_this_method": false, "net_moment_μB_per_formula_unit": 0.0, "site_moments_μB": {"Pa": [0.98, -0.98]}, "with_spin_orbit": {"sizes_of_spin_moments_μB": {"Pa": 0.9}}, "without_it_on_the_same_k_points": {"sizes_of_spin_moments_μB": {"Pa": 0.98}}, "list_of_orders": [{"order": "the ground state's order (spins opposed in all of the Pa–Pa pairs at 4.46 Å, none at 7.91 Å and none at 8.26 Å)", "energy_meV_per_magnetic_atom": -0.9}, {"order": "spins opposed in all of the Pa–Pa pairs at 4.46 Å, none at 7.91 Å and all at 8.26 Å", "energy_meV_per_magnetic_atom": -0.9}, {"order": "spins opposed in all of the Pa–Pa pairs at 4.46 Å, all at 7.91 Å and all at 8.26 Å", "energy_meV_per_magnetic_atom": -0.5}, {"order": "spins opposed in all of the Pa–Pa pairs at 4.46 Å, all at 7.91 Å and none at 8.26 Å", "energy_meV_per_magnetic_atom": -0.4}, {"order": "parallel spins", "energy_meV_per_magnetic_atom": 0}]}, "structure": {"cell": {"a": 7.914, "b": 4.458, "c": 8.261, "beta": 108.06}, "sites": [["Rb", "1a", 0, 0, 0], ["Rb", "1e", 0.5, 0.5, 0], ["Ba", "1f", 0, 0.5, 0.5], ["Pa", "1g", 0.5, 0, 0.5], ["Se", "2m", 0.2733, 0, 0.7075], ["Se", "2n", 0.2922, 0.5, 0.2991]], "relaxed_in": "r²SCAN+rVV10", "starting_structure": "a calculated one from the Alexandria database"}, "ground_state": {"method": "r²SCAN+rVV10", "program": "dft", "energy_above_hull_meV_per_atom": 16}, "notes_on_the_results": {"notes": ["By their coarse meshes of k-points, the list's energies can be several meV off.", "The lowest orders that were compared lie within 1 meV per magnetic atom of each other, so in this method the crystal would order only below about 10 K, if at all, unless other pairs of spins couple more strongly.", "The magnetic order is undecided, since the lowest states are too close to rank with confidence. One of them has a net moment of 1.0 μB per formula unit, and the values are for another. Spins are opposed in all of the Pa–Pa pairs at 4.46 Å. The spins form alternating (010) layers, 4.5 Å apart.", "This is the lowest state found from nine collinear starts. The list's distances and energies, per Pa, are from rougher runs with fewer k-points, on the structure relaxed from parallel spins. With the full k-points, and relaxed only where that promised a gain, this state lies 1.0 meV per Pa below parallel spins. Relaxing this order promised next to no gain, so its structure is the one to which the parallel start relaxed. The gap depends on the order: in r²SCAN+rVV10 and on the same k-points, another state, with a net moment of 1.0 μB per formula unit, has a gap that is 0.13 eV narrower. The list leaves out further states, from 0.0 up."]}}